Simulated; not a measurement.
{"formula": "NbMo3B4", "space_group": "Amm2", "property": "plasma frequency and Fermi velocity", "method": {"name": "r²SCAN", "program": "The DFT code and BoltzTraP2 26.3.1", "known_error": "In our tests on 28 metals, its plasma frequencies missed the measured ones by 13% in the median and were mostly too high, most of all in the magnets Fe and FeSn, at 1.7 and 2.6 times the measured."}, "notes": ["BoltzTraP2 interpolated the bands from 392 irreducible k-points. The sums over the Fermi surface are at 300 K, without spin–orbit coupling. The plasma frequency is Drude's, unscreened. All electrons are taken to have one mean free path λ, which isn't calculated. Correlations that make electrons heavier are left out."], "values": {"plasma_frequency_eV": 5.06, "rms_fermi_velocity_1e5_m_per_s": 5.19, "resistivity_times_mean_free_path_1e-16_ohm_m2": 11.0, "lowest_plasma_frequency_eV": 5.03, "highest_plasma_frequency_eV": 5.08, "resistivity_times_mean_free_path_along_best_axis_1e-16_ohm_m2": 10.5, "resistivity_times_mean_free_path_along_worst_axis_1e-16_ohm_m2": 11.5}, "structure": {"cell": {"a": 6.194, "b": 3.187, "c": 8.556}, "sites": [["Nb", "2a", 0, 0, 0], ["Mo", "2b", 0.5, 0, 0.0022], ["Mo", "4c", 0.2533, 0, 0.2912], ["B", "2a", 0, 0, 0.7064], ["B", "2b", 0.5, 0, 0.707], ["B", "4c", 0.2523, 0, 0.5881]], "relaxed_in": "r²SCAN", "starting_structure": "a calculated one from the Materials Project"}, "ground_state": {"method": "r²SCAN", "program": "dft", "energy_above_hull_meV_per_atom": 7, "magnetic_order": "none"}, "notes_on_the_results": {"notes": ["The plasma frequency is 5.08 eV along b, 5.07 along a and 5.03 along c, with a root mean square of 5.06. On their own k-mesh, these sums have 0.38 states per eV and atom at the Fermi level.", "The resistivity times λ is 10.5 × 10⁻¹⁶ Ω m² along a, 11.0 along b and 11.5 along c, with a harmonic mean of 11.0."]}, "run_times": {"this_property": ["r²SCAN single point with band energies (8 atoms, 540 k-points, bands at 168 k-points): 17 s on 4 vCPUs (AMD EPYC).", "r²SCAN single point with band energies, 2 runs (8 atoms, 540 k-points): 8 s (bands at 392 k-points) and 11 s (bands at 320 k-points) on 16 vCPUs (AMD EPYC).", "BoltzTraP2, band interpolation and Boltzmann transport, 2 runs (8 atoms, 7 bands): 10 s (392 irreducible k-points) and 11 s (168 irreducible k-points) on 4 vCPUs.", "Together these used 7.6 vCPU-minutes."]}}